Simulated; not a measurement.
{"step": "Al(C2H5)(hfac)* → Al(hfac)* + C2H5*", "abbreviations": {"hfac": "hexafluoroacetylacetonate, C5HO2F6"}, "face": "θ-CuAl₂(101)", "about": "Part of a network of reactions for the thermal atomic layer deposition of CuAl2 on itself. The slab was cut from the crystal at rev-vdW-DF2's lattice (a = 6.044, c = 4.870 Å), and is 6.3 Å thick, with its lowest 42% of atoms held and Al and Cu outermost. In rev-vdW-DF2 its surface energy is 20% above that of the lowest face that was tried, (001), at chemical potentials midway between those of the film's equilibria with its two neighbouring solids. In rev-vdW-DF2's tests of this slab with Cl, CO and an adatom, a finer k-mesh than the energies' moved an energy of adsorption by up to 0.03 eV (2.5%), a wider cell (where the site was the same) by 0.01 eV (1.1%), and more held layers by 0.11 eV (10.4%), where the percentages are of those energies' mean size. By rev-vdW-DF2's static energies this ending would take up more Al even at the film's Al-poor limit, so a lone fragment here binds to a face that would probably be partly covered. The film is taken to be this form of the crystal, though it may grow in another, or be amorphous.", "method": "Plane-wave PAW DFT in our DFT code. rev-vdW-DF2 made the structures and vibrations, from starts that learned potentials proposed, and r²SCAN+rVV10, optB88-vdW and RPBE are single points on those structures. optB88-vdW is close kin to rev-vdW-DF2, so their agreement shows little, and RPBE has no dispersion, so it binds large fragments too weakly. A star marks what is adsorbed. Each fragment is alone in its cell on a clean face, where a film that grows is crowded and rough. Energies are electronic, with no zero-point energy unless they say so. The slab is Al64Cu32, with its lowest 40 atoms held, in a cell of 1.88 nm² by 25 Å, with a dipole correction. Its k-mesh is 2×2 shifted for structures and 2×2 shifted for energies, which are extrapolated from a Gaussian smearing of 0.2 eV. Each energy had a search for lower electronic states. rev-vdW-DF2's also tested for a magnet, and the other methods have spin only where it found one. Wavenumbers are with the slab held still, so by the reduced mass the stretch of a bond to one of its atoms is too low, by up to about half where that atom is much the lighter. Reactants and products are each at their lowest found, and apart, from runs that aren't among those timed here. Atoms count as bonded within 1.22 times the sum of their covalent radii plus 0.1 Å, and hollows of different stacking aren't told apart.", "search": "The learned potential PET-MAD began 18 scans and 40 guesses with the bonds half made, and refined the lowest, which it also tried at 24 other places. Another learned potential climbed from 32 copies of the lowest tops. DFT tried 1 of the lowest paths, and a lower one may exist. Moves between sites and conformers are taken to be faster than the step. One calculator jumped between all these structures, which is the likely cause of any warning on its trajectory's energy.", "known_errors": ["Against 15 barriers of small molecules on Ru, Rh, Ir and NiAl, derived from measurements (three are those of functionals that match molecular beams, one of them RPBE), the mean absolute error was 0.41 eV (46% of the mean size) in rev-vdW-DF2, 0.50 (55%) in r²SCAN+rVV10, 0.35 (39%) in optB88-vdW and 0.16 (18%) in RPBE. On average rev-vdW-DF2 put the 7 from the gas 0.56 eV (77%) too low, the 5 splittings on the surface 0.29 eV (31%) too low and the 3 recombinations 0.28 eV (22%) too high. In rev-vdW-DF2, 29 differences between them of over 0.2 eV (0.87 on average) were 58% off, and 86% had the right sign. So rev-vdW-DF2 missed our pass mark (0.2 eV and 25%, with differences under 50% off and 85% right in sign). RPBE met it. Trends between faces are barely tested. No measured case had a halogen, a precursor or a large ligand, or was on Mo or a silicide.", "In all 26 whole reactions that were checked against tabulated enthalpies (of metal halides, carbonyls and RuO₄), all four methods put the way from the gaseous precursor to the film too far uphill, by a mean 1.6 to 1.9 eV a molecule (47% to 57% of the mean size). Their spread doesn't show this error, and how it's shared among the steps is unknown.", "A random 162 steps were searched again on PET-MAD alone, about three times as hard and from another seed. In rev-vdW-DF2 its top was over 0.1 eV lower (about 14% of a typical barrier) in 24, and that much higher in 11. Only 10 of the lower ones were converged saddles that lead to the products, and those were at most 0.5 eV lower.", "As a test of the program alone, VASP made r²SCAN+rVV10 single points on the same structures for 1099 steps of smaller fragments without spin. Its barriers differed from our DFT code's by a mean 0.004 eV (0.6% of their mean size), and by at most 0.03."], "outcome": "The top is a saddle that was converged on DFT's forces, with a negative curvature along its mode. DFT relaxations from its two sides gave the structures before and after it. Those could stop at 0.05 eV/Å, so either may be a shelf and no true minimum.", "top_above_the_reactants_eV": {"rev-vdW-DF2": 0.82, "r²SCAN+rVV10": 0.69, "optB88-vdW": 0.88, "RPBE": 0.83, "range": "0.19 eV, 24% of their mean size (0.19 eV without RPBE)"}, "reaction_energy_eV": {"rev-vdW-DF2": 0.54, "r²SCAN+rVV10": 0.39, "optB88-vdW": 0.66, "RPBE": 0.45, "range": "0.27 eV, 53% of their mean size (0.27 eV without RPBE)", "signs": "agree"}, "rates": {"about": "By transition-state theory, at kT/h over the highest in free energy of the top and the two sides, with no tunnelling, diffusion or count of equivalent paths. Where two fragments meet, a constant is per site, and is to be multiplied by both coverages. The adsorbate's atoms vibrate harmonically on a rigid slab, with imaginary modes and those under 50 cm⁻¹ raised to that, which understates the entropy of what is loosely bound.", "°C": [200, 300, 400], "forward": {"rev-vdW-DF2_zero_point_change_to_the_top_eV": -0.04, "rev-vdW-DF2_prefactor_over_the_top_at_300_°C_per_s": "3.1e+12", "log10_rate_constant_per_s": {"rev-vdW-DF2": [4.1, 5.6, 6.7], "r²SCAN+rVV10": [5.5, 6.7, 7.6], "optB88-vdW": [3.5, 5.1, 6.2], "RPBE": [4.0, 5.5, 6.6], "range": [2.0, 1.6, 1.4], "range_without_RPBE": [2.0, 1.6, 1.4]}}, "backward": {"rev-vdW-DF2_zero_point_change_to_the_top_eV": -0.01, "rev-vdW-DF2_prefactor_over_the_top_at_300_°C_per_s": "1.9e+12", "log10_rate_constant_per_s": {"rev-vdW-DF2": [9.4, 9.9, 10.3], "r²SCAN+rVV10": [9.1, 9.7, 10.1], "optB88-vdW": [10.1, 10.4, 10.7], "RPBE": [8.3, 9.0, 9.5], "range": [1.8, 1.4, 1.2], "range_without_RPBE": [1.0, 0.7, 0.6]}}}, "in_rev-vdW-DF2": {"apart": {"Al(C2H5)(hfac)*": "Al to 2 Al and 1 Cu; O to 1 Al (×2); C to 1 Al", "Al(hfac)*": "Al to 2 Al and 1 Cu; C to 1 Cu; O to 1 Al", "C2H5*": "C to 1 Al"}, "along_the_path": {"before": {"eV_against_the_top_on_the_structures_mesh": -0.8, "parting_Al1–C2_Å": 1.96, "bonded": "Al to 2 Al and 1 Cu; O to 1 Al (×2); C to 1 Al"}, "top": {"eV_against_the_top_on_the_structures_mesh": 0.0, "parting_Al1–C2_Å": 2.66, "bonded": "Al to 2 Al and 1 Cu; C to 1 Al (×2); O to 1 Al"}, "after": {"eV_against_the_top_on_the_structures_mesh": -0.2, "parting_Al1–C2_Å": 4.13, "bonded": "Al to 2 Al and 1 Cu; C to 1 Al (×2); O to 1 Al"}}, "at_the_top": {"bonds_to_the_slab_Å": {"Al1–Cu(s)": [2.27], "Al1–Al(s)": [2.9, 2.9], "C2–Al(s)": [2.06], "O9–Al(s)": [1.96], "C10–Al(s)": [2.12]}, "own_bonds_Å": {"C2–C5": 1.54, "Al1–O9": 1.83, "O9–C10": 1.47, "C10–C11": 1.5, "Al1–C13": 2.55, "C11–C13": 1.35, "Al1–O14": 1.76, "C13–O14": 1.35, "C13–C15": 1.52, "C15–F16": 1.35, "C15–F17": 1.36, "C15–F18": 1.35, "C10–C19": 1.53, "C19–F20": 1.37, "C19–F21": 1.36, "C19–F22": 1.36}, "bader_charge_e": -1.19, "bader_charges_e": {"Al1": 2.1, "C2": -0.67, "C5": 0.02, "O9": -1.42, "C10": -0.06, "C11": -0.05, "C13": 0.57, "O14": -1.31, "C15": 1.74, "F16": -0.63, "F17": -0.63, "F18": -0.62, "C19": 1.71, "F20": -0.65, "F21": -0.63, "F22": -0.62}, "work_function_eV": {"clean": 4.58, "with_it": 4.84}, "d_band_centre_of_the_bonded_atoms_when_clean_eV": -3.3, "largest_move_of_a_slab_atom_Å": 0.34, "wavenumbers_cm-1": "72i 31 39 45 48 50 60 64 79 102 131 145 156 183 194 209 222 236 258 284 299 351 375 389 419 449 493 502 535 549 569 603 619 661 677 732 750 792 797 842 873 915 929 967 1007 1052 1069 1086 1103 1121 1158 1167 1170 1244 1329 1366 1405 1436 1444 1600 2719 2915 2919 2973 2992 3094", "structure_Å": "Al1 0.00 0.00 1.67; C2 1.00 -2.43 2.07; H3 0.66 -3.47 2.26; H4 0.25 -1.87 2.69; C5 2.41 -2.20 2.64; H6 2.76 -1.17 2.47; H7 2.44 -2.38 3.73; H8 3.13 -2.88 2.16; O9 -1.75 -0.44 1.37; C10 -2.80 0.50 1.80; C11 -2.25 1.69 2.52; H12 -2.91 2.56 2.59; C13 -1.07 1.76 3.18; O14 -0.11 0.81 3.23; C15 -0.65 3.02 3.91; F16 -1.58 4.00 3.85; F17 0.50 3.53 3.39; F18 -0.41 2.76 5.22; C19 -3.72 -0.24 2.76; F20 -4.32 -1.33 2.20; F21 -4.72 0.59 3.18; F22 -3.08 -0.69 3.87; Al(s) -1.61 -1.15 -0.44; Cu(s) 0.84 0.24 -0.43; Al(s) 0.95 -2.18 0.03; Al(s) -3.77 1.15 0.02"}}, "notes": ["Whatever has over nine atoms other than H is in a wider cell than the rest. Each energy is taken against its own cell's clean slab."], "run_times": ["a search for a fragment's poses with the learned potential PET-MAD (118 atoms): 1,591 s on 16 vCPUs (AMD EPYC).", "a search for a step's saddles with the learned potential PET-MAD (118 atoms): 2,177 s on 16 vCPUs (Intel Xeon).", "rev-vdW-DF2 search for a saddle and its ends in our DFT code, with the learned potential PET-MAD choosing the steps (118 atoms): 815 s on 16 vCPUs (AMD EPYC).", "rev-vdW-DF2 relaxation of a slab in our DFT code (96 atoms): 142 s on 16 vCPUs (Intel Xeon).", "rev-vdW-DF2 single point on a slab in our DFT code, with a search for lower electronic states, 3 runs (96 to 118 atoms): 40 to 200 s each on 16 vCPUs (AMD EPYC, Intel Xeon).", "r²SCAN+rVV10 single point on a slab in our DFT code, with a search for lower electronic states, 2 runs (96 to 118 atoms): 136 to 541 s each on 16 vCPUs (Intel Xeon).", "optB88-vdW single point on a slab in our DFT code, with a search for lower electronic states, 2 runs (96 to 118 atoms): 31 to 97 s each on 16 vCPUs (AMD EPYC, Intel Xeon).", "RPBE single point on a slab in our DFT code, with a search for lower electronic states, 2 runs (96 to 118 atoms): 27 to 51 s each on 16 vCPUs (AMD EPYC, Intel Xeon).", "searches for saddles and their ends with a learned potential, and not DFT (118 atoms): 35 s on one shared H100.", "rev-vdW-DF2 force constants of an adsorbate by finite differences in our DFT code, 4 runs (118 atoms): 1,124 to 1,769 s each on 16 vCPUs (Intel Xeon)."]}